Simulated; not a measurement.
{"formula": "C22H28MnN4O6", "space_group": "P-1", "property": "band gap", "method": {"name": "HSE06, without phonons or spin–orbit coupling", "program": "dft", "known_error": "In our tests on eight chalcogenides of divalent manganese, HSE06 missed the measured gap by 0.3 eV on average, and was about 1 eV too narrow in the one oxide."}, "notes": ["The least direct gap is taken within one spin.", "Excitations within a partly filled d shell can absorb light far below this gap.", "Coordinates of k are in the reciprocal axes of the conventional cell.", "The remaining notes are on the crystal's structure and ground state.", "r²SCAN+rVV10 can choose the wrong magnetic order, or give one to a crystal that really has none."], "caution": "The crystal's structure or ground state is in some doubt; see the notes after the results.", "structure": {"cell": {"a": 5.539, "b": 9.225, "c": 10.6, "alpha": 92.86, "beta": 93.92, "gamma": 101.02}, "sites": [["N", "2i", -0.0107, 0.2242, 0.0869], ["N", "2i", 0.1281, 0.4435, 0.1852], ["H", "2i", 0.0698, 0.387, 0.4257], ["H", "2i", 0.1386, 0.9358, 0.5234], ["H", "2i", 0.1854, 0.4579, 0.8562], ["H", "2i", 0.2009, 0.7613, 0.4799], ["H", "2i", 0.1832, 0.6522, 0.2707], ["H", "2i", 0.2393, 0.3341, 0.6347], ["H", "2i", 0.2323, 0.123, 0.8278], ["H", "2i", 0.3662, 0.7364, 0.9784], ["H", "2i", 0.3498, 0.277, 0.1837], ["H", "2i", 0.3762, 0.1677, 0.4174], ["H", "2i", 0.4075, 0.8609, 0.6914], ["H", "2i", 0.4651, 0.0607, 0.8823], ["H", "2i", 0.4397, 0.6147, 0.1958], ["H", "2i", 0.4788, 0.1244, 0.6564], ["Mn", "1a", 0, 0, 0], ["C", "2i", 0.1068, 0.5558, 0.8654], ["C", "2i", 0.191, 0.6924, 0.9261], ["C", "2i", 0.1819, 0.9216, 0.2664], ["C", "2i", 0.1784, 0.3091, 0.1543], ["C", "2i", 0.2587, 0.4371, 0.4582], ["C", "2i", 0.2849, 0.8785, 0.4962], ["C", "2i", 0.2942, 0.5678, 0.2551], ["C", "2i", 0.354, 0.4087, 0.5771], ["C", "2i", 0.3829, 0.9382, 0.3741], ["C", "2i", 0.403, 0.5286, 0.3801], ["C", "2i", 0.4866, 0.8992, 0.6043], ["O", "2i", 0.0345, 0.1378, 0.7144], ["O", "2i", 0.2461, 0.9699, 0.1604], ["O", "2i", 0.3276, 0.1062, 0.9077]], "relaxed_in": "r²SCAN+rVV10", "starting_structure": "a measured one from the Crystallography Open Database"}, "values": {"band_gap_eV": 3.77, "gap_type": "between opposite spins", "valence_top_at": "zone-boundary point k = (0.5, 0, −0.5)", "conduction_bottom_at": "zone-boundary point k = (−0.5, 0.5, 0.5)", "least_direct_gap_eV": 3.79, "least_direct_gap_at": "zone-boundary point k = (−0.5, 0.5, 0.5)"}, "ground_state": {"method": "r²SCAN+rVV10", "program": "dft", "energy_above_hull_meV_per_atom": 139, "band_gap_eV": 2.12, "magnetic_order": "ferromagnetic", "kind_of_order_is_decided_in_this_method": false}, "notes_on_the_results": {"notes": ["The valence top is in the majority spin, and the conduction bottom in the other.", "The remaining notes are on the crystal's structure and ground state.", "The magnetic order is undecided, since the lowest states are too close to rank with confidence."]}, "run_times": {"this_property": ["HSE06 single point with band energies (61 atoms, 16 k-points, bands at 4 k-points, spin-polarised): 60 s on 32 vCPUs (AMD EPYC)."]}}